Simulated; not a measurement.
{"formula": "ScZr3Zn8", "space_group": "R3m", "property": "plasma frequency and Fermi velocity", "method": {"name": "r²SCAN", "program": "The DFT code and BoltzTraP2 26.3.1", "known_error": "In our tests on 28 metals, its plasma frequencies missed the measured ones by 13% in the median and were mostly too high, most of all in the magnets Fe and FeSn, at 1.7 and 2.6 times the measured."}, "notes": ["BoltzTraP2 interpolated the bands from 826 irreducible k-points. The sums over the Fermi surface are at 300 K, without spin–orbit coupling. The plasma frequency is Drude's, unscreened. All electrons are taken to have one mean free path λ, which isn't calculated. Correlations that make electrons heavier are left out.", "These are the figures of the magnetic order that is given, and can change much with that order.", "The remaining notes are on the crystal's structure and ground state.", "r²SCAN can give a metal moments that are too large, or that the real one lacks, and can choose the wrong order."], "structure": {"cell": {"a": 5.199, "c": 25.488}, "sites": [["Sc", "3a", 0, 0, 0], ["Zr", "3a", 0, 0, 0.1257], ["Zr", "3a", 0, 0, 0.4991], ["Zr", "3a", 0, 0, 0.6237], ["Zn", "3a", 0, 0, 0.312], ["Zn", "3a", 0, 0, 0.812], ["Zn", "9b", 0.167, 0.833, 0.3952], ["Zn", "9b", 0.1667, 0.8333, 0.8957]], "relaxed_in": "r²SCAN", "starting_structure": "a calculated one from the Alexandria database"}, "values": {"plasma_frequency_eV": 3.27, "rms_fermi_velocity_1e5_m_per_s": 4.44, "resistivity_times_mean_free_path_1e-16_ohm_m2": 21.8, "lowest_plasma_frequency_eV": 3.13, "highest_plasma_frequency_eV": 3.34, "resistivity_times_mean_free_path_along_best_axis_1e-16_ohm_m2": 21.2, "resistivity_times_mean_free_path_along_worst_axis_1e-16_ohm_m2": 23.3, "spin_polarisation_of_current_percent": -14}, "ground_state": {"method": "r²SCAN", "program": "dft", "energy_above_hull_meV_per_atom": 15, "magnetic_order": "ferromagnetic"}, "notes_on_the_results": {"notes": ["The plasma frequency is 3.34 eV in the ab plane and 3.13 along c, with a root mean square of 3.27.", "The resistivity times λ is 21.2 × 10⁻¹⁶ Ω m² in the ab plane and 23.3 along c, with a harmonic mean of 21.8.", "The mean plasma frequency is 2.14 eV for the majority spin and 2.47 eV for the minority spin, which add in squares. In these sums the two spins have 0.18 and 0.16 states per eV and atom, with root-mean-square velocities of 3.98 and 4.92 × 10⁵ m/s. With one relaxation time, the current's spin polarisation is 14%, in favour of the minority spin."]}, "run_times": {"this_property": ["r²SCAN single point with band energies, 7 runs (12 atoms, 512 k-points, spin-polarised): from 31 s (bands at 48 k-points) to 2.1 min (bands at 826 k-points) on 16 vCPUs (AMD EPYC), summing to 7.6 min.", "BoltzTraP2, band interpolation and Boltzmann transport, 4 runs (12 atoms): from 4 s (15 bands, 48 irreducible k-points) to 18 s (15 bands, 826 irreducible k-points) on 4 vCPUs (AMD EPYC), summing to 33 s.", "Together these used 2.1 vCPU-hours."]}}